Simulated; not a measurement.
{"material": "amorphous Sb₂₃Te₇₇", "nominal_atomic_percent": {"Sb": 23.0, "Te": 77.0}, "how_its_cells_were_made": "A learned potential (a NEP) cooled 6 melts of about 101 atoms (starting temperature 1200 K) at 0.7 to 2.1 K/ps, under 0.3 GPa, and another, PET-MAD, annealed them. VASP, in r²SCAN+rVV10 without spin, then relaxed each glass's atoms and volume at 0 K. The melts were cooled under a load, which was chosen to bring six trial glasses near their measured densities. So fast a quench leaves more disorder than a real glass has, and the composition may really crystallise or unmix.", "remarks": ["Some of these results are doubtful; see the notes after them."], "cells": 5, "density": {"method": "The volume that VASP's r²SCAN+rVV10 gave after the learned potential's quench.", "known_error": "It was about 4% under the measured density in 32 chalcogenide glasses and films.", "g_per_cm3": 5.89}, "thermal_conductivity": {"method": "Calculated by the harmonic theory of Allen and Feldman, in r²SCAN+rVV10 without spin, by our plane-wave PAW DFT code. That relaxed each cell's atoms again at its volume, to 0.003 eV/Å, and found its force constants by perturbation theory, at 300 eV and Γ. They were interpolated to 4×4×4 wavevectors. The long-ranged forces of the Born charges are left out in every cell, where the filled and empty levels at that k-point, which may be a defect's, lie within 0.5 eV, and the levels there are smeared by 0.05 eV. A mode's diffusivity sums its couplings to the others by the heat flux, and we gave that sum's delta function a Gaussian's standard deviation of 0.25 to 0.27 meV, which is four spacings of the lower half of the modes. The modes have Bose–Einstein statistics, and the structure is frozen at every temperature. Anharmonicity, the long free paths of sound waves, any electrons' heat and a film's interfaces are left out.", "known_error": "It usually reads low, and it failed its check on changes. For about 35 chalcogenide glasses and films at room temperature, it gave a median of about 0.75 of the measured value, and 0.6 to 1.15 for eight in ten. Most bulk selenides read about 0.7, as did Ge₂Sb₂Te₅, the best-measured film, while one laboratory's films and two Te-rich glasses mostly read high. It followed the changes among bulk Ge–Ga–Se glasses, but among like tellurides it did worse than assuming none. Other temperatures are unchecked, and many such glasses soften or crystallise below 600 K.", "numerical_tests": "In tests on about ten chalcogenide cells, another k-point moved the value at 300 K by up to 4%, and the recommended 500 eV by about 1% at most. Leaving out the Born charges' forces lowered it by 2 to 6%. VASP's force constants, with our own sum, gave 7% more in one cell. Twice the atoms moved GeSe₂'s by −1 ± 3%.", "cautions": ["Some of these results are doubtful; see the notes after them."], "at_300_k_w_per_m_k": 0.161, "its_standard_error_over_the_cells": 0.004, "by_cell_at_300_k_w_per_m_k": {"1": 0.157, "2": 0.154, "3": 0.153, "4": 0.165, "5": 0.175}, "thermal_diffusivity_at_300_k_mm2_per_s": 0.141, "by_temperature_w_per_m_k": {"100 K": 0.151, "150 K": 0.157, "200 K": 0.159, "250 K": 0.16, "300 K": 0.161, "400 K": 0.161, "500 K": 0.162, "600 K": 0.162}, "notes_on_the_results": {"cautions": ["In cells 3, 4 and 5, some interpolated modes away from Γ are imaginary, and are left out.", "Cell 5: It had an imaginary mode of 6.9 cm⁻¹ at Γ, and was pushed along that and relaxed again.", "Cell 5: It had an imaginary mode of 5.1 cm⁻¹ at Γ, and was pushed along that and relaxed again."]}}, "minimum_thermal_conductivity": {"method": "Cahill and Pohl's formula, for comparison, with the speeds of sound from Voigt's averages of VASP's r²SCAN+rVV10 elastic constants. For those a learned potential proposed how the ions follow a strain.", "known_error": "It reads high. For about 35 chalcogenides, the value at 300 K was a median 1.3 times the measured one, and 1.1 to 2.1 for eight in ten. Such cells' Young's moduli average about 14% under the measured ones, so the speeds are probably a little low.", "longitudinal_and_transverse_speeds_km_per_s": [2.27, 1.19], "at_300_k_w_per_m_k": 0.24, "at_high_temperature_w_per_m_k": 0.24}, "thermodynamics": {"method": "Our harmonic sums over the same r²SCAN+rVV10 modes of our DFT code, at constant volume.", "known_error": "They weren't checked against measurements. They leave out anharmonicity, expansion, the glass transition and the configurational entropy.", "heat_capacity_j_per_g_k": {"100 K": 0.17, "150 K": 0.184, "200 K": 0.19, "250 K": 0.192, "300 K": 0.194, "400 K": 0.195, "500 K": 0.196, "600 K": 0.197}, "vibrational_entropy_at_300_k_j_per_k_and_mole_of_atoms": 51.4, "zero_point_energy_mev_per_atom": 16.1}, "vibrations": {"method": "Our sums over the same harmonic r²SCAN+rVV10 modes and Allen–Feldman diffusivities of our DFT code, with the cells pooled. A participation ratio is 1 where all atoms share a mode's energy equally.", "known_error": "They weren't checked against measurements. In four cells of various glasses, VASP's wavenumbers agreed within about 5 cm⁻¹ (root mean square). So small a cell describes the lowest band poorly, and overstates a localised mode's participation ratio.", "columns": ["per cent of the modes", "their mean diffusivity in mm²/s", "per cent of the conductivity at 300 K", "their mean participation ratio at Γ"], "by_wavenumber_per_cm": {"0 to 20": [3.9, 0.503, 14.3, 0.43], "20 to 40": [13.7, 0.267, 26.3, 0.52], "40 to 60": [17.4, 0.186, 23.4, 0.5], "60 to 80": [16.2, 0.137, 15.9, 0.44], "80 to 100": [11.4, 0.087, 7.1, 0.32], "100 to 120": [9.3, 0.063, 4.1, 0.23], "120 to 140": [10.3, 0.06, 4.3, 0.28], "140 to 160": [11.6, 0.045, 3.7, 0.23], "160 to 180": [6.0, 0.019, 0.8, 0.12], "180 to 200": [0.1, 0.003, 0.0, 0.03]}}, "notes_on_the_results": {"remarks": ["3 of the 6 melts showed Bragg peaks at first, and ended amorphous only when cooled again, faster.", "1 of the 6 melts ended with crystallites or stacked layers, and is left out."]}, "run_times": ["r²SCAN+rVV10 relaxation, perturbation theory and Allen–Feldman sums in our DFT code, 5 runs (97 to 103 atoms): 2,887 to 11,340 s each on 16 vCPUs (AMD EPYC)."]}